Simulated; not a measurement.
{"formula": "Hf2Ti4Sn3C3", "space_group": "C2/c", "property": "Mössbauer parameters", "of": {"nucleus": "119Sn"}, "method": {"name": "r²SCAN", "program": "dft", "known_error": "In our tests its isomer shifts missed 27 measured ones by 0.12 mm/s on average, and its splittings were typically a quarter off, and too large for tin(II)."}, "notes": ["The parameters are for atoms at rest. Velocities are for the γ ray of 23.87 keV. The splitting has the sign of eQVzz, for the excited level's tabulated quadrupole moment Q of −132 mb (Stone, IAEA, INDC(NDS)-0833, 2021). A site's number counts its element's sites in the structure's order.", "The isomer shift is against CaSnO₃ or SnO₂, from the density at the nucleus by a straight line that is fitted to the measured shifts of 27 sites. How well it ranks similar crystals hasn't been tested.", "Spin–orbit coupling is left out, which can move the gradients at and beside Hf and Sn. In our tests it moved some heavy elements' by next to nothing, and Bi's in Bi₂Se₃ by over half."], "structure": {"cell": {"a": 9.686, "b": 5.588, "c": 14.318, "beta": 103.08}, "sites": [["Hf", "8f", 0.0537, 0.0832, 0.9125], ["Ti", "8f", 0.1101, 0.4165, 0.0795], ["Ti", "8f", 0.2234, 0.4168, 0.4205], ["Sn", "4e", 0, 0.5629, 0.25], ["Sn", "8f", 0.1769, 0.0932, 0.2503], ["C", "4c", 0.25, 0.25, 0], ["C", "8f", 0.0849, 0.2546, 0.5]], "relaxed_in": "r²SCAN", "starting_structure": "a calculated one from the Open Quantum Materials Database"}, "values": {"sites": {"Sn1": {"isomer_shift_mm_per_s": 2.02, "quadrupole_splitting_mm_per_s": 2.37, "Vzz_1e21_V_per_m2": -28.6, "asymmetry": 0.05, "Vzz_axis": "at 37° to its shortest bond (to Ti)"}, "Sn2": {"isomer_shift_mm_per_s": 2.02, "quadrupole_splitting_mm_per_s": 2.36, "Vzz_1e21_V_per_m2": -28.4, "asymmetry": 0.05, "Vzz_axis": "at 37° to its shortest bond (to Ti)"}}, "mean_isomer_shift_mm_per_s": 2.02}, "ground_state": {"method": "r²SCAN", "program": "dft", "energy_above_hull_meV_per_atom": 13, "magnetic_order": "none"}, "notes_on_the_results": {"notes": ["By Löwdin's projections, Sn1's valence shell holds 1.43 s and 2.91 p electrons, of which the p orbital along the axis of Vzz holds 1.24 electrons, and the two across it 0.84 each on average; Sn2's valence shell holds 1.43 s and 2.91 p electrons, of which the p orbital along the axis of Vzz holds 1.24 electrons, and the two across it 0.84 each on average. These counts move charge from anions to cations, so they compare only between sites with like neighbours, and to about 0.03 electron. In our tests such counts followed large changes of a gradient, but not always those of about 10%. In a few test crystals an s electron was worth about +3.6 mm/s of shift, and a p electron −0.4."]}, "run_times": {"this_property": ["r²SCAN single point with electric field gradients, 2 runs (24 atoms): 55 s (243 k-points) and 98 s (576 k-points) on 16 vCPUs (Intel Xeon).", "r²SCAN single point (24 atoms, 243 k-points): 62 s on 16 vCPUs (Intel Xeon).", "Together these used 57 vCPU-minutes."]}}